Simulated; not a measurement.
{"formula": "Sr2MgWO6", "space_group": "I4/m", "property": "phonon spectrum", "method": {"name": "harmonic phonons by finite displacements in r²SCAN", "program": "The DFT code for the forces and phonopy 4.13 for the interpolation, with our own scripts for the force constants and sums", "known_error": "In our tests of r²SCAN on insulators without moments, the highest optical frequency at Γ, without any longitudinal shift, was typically 1.3% from the measured one (91 crystals) and the entropy at 298 K 1.2% (62), with nine in ten within about 6 and 4%, but one soft polar mode was 30% too low."}, "notes": ["The force constants are from frozen waves at 4 distinct wavevectors, on a superlattice that is at least 11 Å across.", "The LO–TO splitting is from Born charges and ε∞ found by perturbation theory with r²SCAN.", "The sums over the modes are given whether or not the crystal survives to each temperature, and leave out anharmonicity and thermal expansion.", "An instability between the calculated wavevectors could be missed, as could a weak one to a uniform strain.", "The Debye temperature is that of a Debye spectrum with the same mean frequency, and can lie far from the usual one, which rests on the sound waves.", "A negative frequency is an imaginary one.", "Wavevectors q are in the reciprocal axes of the conventional cell.", "The values leave out spin–orbit coupling.", "The remaining notes are on the crystal's structure and ground state.", "In a wide-gap oxide of Ti, V, Nb, Ta, Mo or W, the gap in r²SCAN is typically 0 to 15% below the measured edge of absorption, by our tests."], "caution": "Some of these results are doubtful; see the notes after them.", "values": {"has_imaginary_modes": false, "highest_frequency_cm-1": 854, "optical_frequencies_at_gamma_cm-1": [26, 26, 130, 130, 137, 137, 144, 152, 160, 250, 250, 270, 295, 295, 301, 361, 366, 366, 453, 453, 453, 606, 610, 638, 638, 642, 853], "frequencies_at_zone_boundary_cm-1": {"q = (1/2, 1/2, 0)": [33, 86, 92, 98, 106, 135, 135, 146, 146, 165, 251, 255, 257, 261, 281, 308, 316, 322, 397, 401, 413, 416, 470, 480, 614, 635, 635, 653, 753, 836], "q = (1/2, 0, 1/2)": [72, 87, 98, 102, 117, 120, 140, 154, 167, 173, 177, 208, 219, 267, 293, 343, 348, 349, 355, 365, 425, 429, 448, 496, 573, 577, 662, 664, 778, 847], "q = (0, 0, 1)": [83, 83, 99, 99, 103, 115, 136, 136, 146, 205, 239, 239, 252, 252, 294, 308, 320, 320, 398, 398, 409, 409, 477, 478, 620, 632, 632, 651, 756, 834]}, "dispersion_cm-1": {"(ζ, 0, 0)": {"ζ = 0": [0, 0, 0, 26, 26, 130, 137, 137, 144, 152, 160, 161, 250, 253, 270, 295, 301, 356, 361, 366, 453, 453, 453, 469, 606, 610, 638, 642, 767, 853], "ζ = 1/2*": [77, 78, 100, 109, 111, 125, 135, 147, 160, 167, 176, 207, 241, 286, 292, 326, 327, 355, 367, 368, 410, 430, 477, 479, 576, 606, 637, 662, 781, 841], "ζ = 1": [83, 83, 99, 99, 103, 115, 136, 136, 146, 205, 239, 239, 252, 252, 294, 308, 320, 320, 398, 398, 409, 409, 477, 478, 620, 632, 632, 651, 756, 834]}, "(ζ, ζ, 0)": {"ζ = 0": [0, 0, 0, 26, 26, 130, 137, 137, 144, 152, 160, 161, 250, 253, 270, 295, 301, 356, 361, 366, 453, 453, 453, 469, 606, 610, 638, 642, 767, 853], "ζ = 1/4*": [-24, 70, 81, 112, 114, 120, 124, 139, 148, 163, 164, 204, 263, 270, 278, 313, 317, 327, 366, 368, 443, 444, 466, 471, 608, 616, 636, 638, 771, 847], "ζ = 1/2": [33, 86, 92, 98, 106, 135, 135, 146, 146, 165, 251, 255, 257, 261, 281, 308, 316, 322, 397, 401, 413, 416, 470, 480, 614, 635, 635, 653, 753, 836]}, "(0, 0, ζ)": {"ζ = 0": [0, 0, 0, 26, 26, 130, 130, 137, 137, 144, 160, 173, 250, 250, 270, 295, 295, 358, 366, 366, 453, 453, 453, 480, 606, 610, 638, 638, 766, 853], "ζ = 1/2*": [67, 67, 105, 107, 107, 125, 134, 134, 156, 157, 157, 192, 261, 261, 282, 312, 312, 320, 369, 369, 440, 440, 466, 477, 615, 623, 635, 635, 760, 851], "ζ = 1": [83, 83, 99, 99, 103, 115, 136, 136, 146, 205, 239, 239, 252, 252, 294, 308, 320, 320, 398, 398, 409, 409, 477, 478, 620, 632, 632, 651, 756, 834]}}, "density_of_states": {"bin_width_cm-1": 50, "percent_of_modes": [1, 10, 16, 9, 6, 8, 8, 8, 6, 7, 0, 4, 6, 4, 0, 3, 3, 0]}, "mean_frequency_cm-1": 335, "mean_frequency_by_element_cm-1": {"Sr": 126, "Mg": 347, "W": 198, "O": 425}, "debye_temperature_of_the_mean_frequency_K": 642, "widest_gap_cm-1": 85, "branch_groups": [{"branches": 24, "range_cm-1": [0, 496], "kinetic_energy_percent": {"O": 51, "Sr": 25, "Mg": 12, "W": 12}}, {"branches": 4, "range_cm-1": [573, 668], "kinetic_energy_percent": {"O": 97}}, {"branches": 1, "range_cm-1": [753, 781], "kinetic_energy_percent": {"O": 95}}, {"branches": 1, "range_cm-1": [834, 854], "kinetic_energy_percent": {"O": 99}}], "zero_point_energy_meV_per_atom": 62.2, "vibrational_free_energy_meV_per_atom": {"50 K": 62, "100 K": 60, "200 K": 49, "298 K": 30, "600 K": -64, "1000 K": -245}, "vibrational_entropy_J_per_K_mol_atoms": {"50 K": 1.7, "100 K": 6.1, "200 K": 14.8, "298 K": 22.0, "600 K": 37.1, "1000 K": 49.3}, "isochoric_heat_capacity_J_per_K_mol_atoms": {"50 K": 3.9, "100 K": 9.2, "200 K": 16.0, "298 K": 19.5, "600 K": 23.2, "1000 K": 24.3}, "isochoric_specific_heat_at_298_K_J_per_g_K": 0.408, "mean_on_site_force_constant_N_per_m": {"Sr": 100, "Mg": 182, "W": 655, "O": 212}, "rms_displacement_along_one_axis_at_298_K_Å": null, "rms_displacement_along_one_axis_at_0_K_Å": null, "rms_displacement_by_axis_at_298_K_Å": null}, "structure": {"cell": {"a": 5.57, "c": 7.971}, "sites": [["Sr", "4d", 0, 0.5, 0.25], ["Mg", "2a", 0, 0, 0], ["W", "2b", 0, 0, 0.5], ["O", "4e", 0, 0, 0.259], ["O", "8h", 0.2238, 0.2946, 0]], "relaxed_in": "r²SCAN", "starting_structure": "a calculated one from the Materials Project"}, "measured": ["The measured highest zone-centre phonon that isn't an LO mode is 857 cm⁻¹ (quoted by Andrews et al., Dalton Transactions, 2015).", "A measured frequency includes anharmonicity, which a harmonic one leaves out, and a mode that the measurement doesn't see can lie higher."], "ground_state": {"method": "r²SCAN", "program": "dft", "energy_above_hull_meV_per_atom": 0, "magnetic_order": "none"}, "notes_on_the_results": {"notes": ["No mode is imaginary at the wavevectors that were calculated. Between them the interpolation dips to 29i cm⁻¹ in a few modes, which is probably its own error. Calculated directly at q = (1/5, 1/5, 0), where it gave 28i, the lowest mode is 19 cm⁻¹.", "The optical frequencies at Γ are without the shift of the longitudinal modes, which takes none above the highest.", "The zone's boundary is listed only where a wave doubles the cell. The softest mode there has 76% of its kinetic energy on O and 24% on Sr. O moves furthest.", "The displacements are unsettled and may be far off, and the sums at 50 to 200 K are less sure than the rest, since they rest on the longest waves, which the interpolation makes too soft.", "The dispersion's lines are in the reciprocal axes of the conventional cell, and run from Γ up to the wave that doubles the primitive cell. A point with * is interpolated, which is least sure for the lowest branches, and can make a real mode imaginary. At ζ = 0 the longitudinal modes have their shift for that direction. Here the interpolation may well make the lowest modes too soft."]}, "run_times": {"this_property": ["r²SCAN single point, 14 runs (10 atoms): from 9 s (128 k-points) to 25 s (160 k-points) on 4 vCPUs (AMD EPYC), summing to 4.2 min.", "r²SCAN single point, 43 runs: from 6 s (20 atoms, 64 k-points) to 41 s (50 atoms, 32 k-points) on 16 vCPUs (AMD EPYC), summing to 11 min.", "r²SCAN DFPT permittivity and Born charges with their ground state (10 atoms, 4×4×4 k-mesh, further k-points of its own for the field's response): 18 s on 4 vCPUs (AMD EPYC).", "phonopy, phonon spectrum and thermal properties from given force constants (10 atoms): 6 s on 4 vCPUs (AMD EPYC).", "phonopy, phonon density of states from given force constants (10 atoms): 5 s on 4 vCPUs (AMD EPYC).", "phonopy, phonon dispersion from given force constants (10 atoms): 3 s on 4 vCPUs (AMD EPYC).", "Together these used 3.2 vCPU-hours."]}}